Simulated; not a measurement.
{"formula": "Cs2ThBr6", "space_group": "P-3m1", "property": "Bader charges", "method": {"name": "r²SCAN+rVV10, with Bader's analysis of the density", "program": "our DFT code", "known_error": "In our tests on over 100 crystals, our DFT code's and VASP's mean charges of an element differed by 0.01 e in the median, and by about 0.3 e at most, in perchlorates, where our DFT code's match a calculation with all the electrons."}, "notes": ["A Bader charge is not an oxidation state: in a salt it's usually smaller, and in an alloy it also counts how the atoms share the space.", "Our own script averages the atoms' charges, and gives any maximum of the density on a bond between two like atoms of a non-metal or metalloid to those atoms.", "The values leave out spin–orbit coupling.", "The remaining notes are on the crystal's structure and ground state.", "The gap of a halide in r²SCAN+rVV10 is typically 25 to 35% too narrow, by our tests."], "caution": "The crystal's structure or ground state is in some doubt; see the notes after the results.", "structure": {"cell": {"a": 7.869, "c": 6.312}, "sites": [["Cs", "2d", "1/3", "2/3", 0.2543], ["Th", "1a", 0, 0, 0], ["Br", "6i", 0.1728, 0.8272, 0.7506]], "relaxed_in": "r²SCAN+rVV10", "starting_structure": "a calculated one from the Alexandria database"}, "values": {"mean_charges_e": {"Cs": 0.87, "Th": 2.44, "Br": -0.7}, "mean_basin_volumes_Å3": {"Cs": 39.1, "Th": 21.0, "Br": 39.9}}, "ground_state": {"method": "r²SCAN+rVV10", "program": "our DFT code", "energy_above_hull_meV_per_atom": 0, "magnetic_order": "none"}, "notes_on_the_results": {"notes": ["The remaining notes are on the crystal's structure and ground state.", "Learned potentials relaxed some other structures of this formula and put them higher, and DFT didn't calculate them, so one may still be lower."]}, "run_times": {"this_property": ["Our DFT code, r²SCAN+rVV10 single point with Bader charges (9 atoms, 150 k-points): 25 s on 4 vCPUs (Intel Xeon)."]}}